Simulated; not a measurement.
{"formula": "Ba2MgGe2O7", "space_group": "P-42_1m", "property": "Seebeck coefficient against doping and temperature", "of": {"carriers": "electrons"}, "method": {"name": "Boltzmann equation at a constant relaxation time, on HSE06's bands with spin–orbit coupling, as our own script fitted them to its levels and r²SCAN's", "program": "The DFT code and BoltzTraP2 26.3.1", "known_error": "In our only tests with gaps over 1 eV in r²SCAN, on three oxides and TiCoSb, whose gaps reach 2.2 eV, it fell short of all 14 measured coefficients, typically by a third. Our checks add no k-points between the lines that a note describes, so a value can occasionally be off by several times what they show, above all where many bands cross near an edge, as in a supercell."}, "notes": ["Each mass is that of one parabolic band with as many electrons and the same conductivity or Seebeck coefficient.", "The values without an axis are for grains of all orientations side by side.", "While one sign of carrier conducts, the coefficient depends on how the relaxation time changes with energy, and not on its length. The second set of values has scattering in proportion to the density of states, which in doped crystals missed measurements by more, nearly always falling short, and sometimes had the wrong sign.", "The highest power factor is sought among the dopings of 10¹⁷ to 10²¹ per cm³ that give the coefficient the carriers' own sign, and leave the Fermi level within 0.5 eV of the gap.", "Doping only moves the Fermi level in the static crystal's bands, which is crude at 10²¹ per cm³. Phonon drag and polarons are left out, and whether the crystal can be so doped or so heated isn't calculated.", "The remaining notes are on the crystal's structure and ground state.", "The gap in r²SCAN is typically 20 to 30% too narrow, by our tests."], "caution": "Some of these results are doubtful; see the notes after them.", "structure": {"cell": {"a": 8.388, "c": 5.562}, "sites": [["Ba", "4e", 0.1651, 0.6651, 0.4911], ["Mg", "2a", 0, 0, 0], ["Ge", "4e", 0.3589, 0.8589, 0.0421], ["O", "2c", 0, 0.5, 0.8394], ["O", "4e", 0.3612, 0.8612, 0.7315], ["O", "8f", 0.0792, 0.1829, 0.8142]], "relaxed_in": "r²SCAN", "starting_structure": "a calculated one from the Materials Project"}, "values": {"net_doping_per_cm3": [1e+18, 1e+19, 1e+20, 1e+21], "seebeck_coefficient_microvolt_per_K": {"300 K": [-380, -192, -57, null], "600 K": [-470, -275, -107, null], "900 K": [-523, -327, -147, null]}, "seebeck_coefficient_with_scattering_by_density_of_states_microvolt_per_K": {"300 K": [-336, -152, -35, null], "600 K": [-423, -230, -73, null], "900 K": [-474, -279, -105, null]}, "seebeck_coefficient_by_axis_microvolt_per_K": {"a": {"300 K": [-380, -192, -57, null], "600 K": [-470, -276, -108, null], "900 K": [-524, -327, -148, null]}, "c": {"300 K": [-380, -192, -57, null], "600 K": [-470, -275, -107, null], "900 K": [-523, -326, -146, null]}}, "conductivity_over_relaxation_time_1e18_per_ohm_m_s": {"300 K": [0.067, 0.66, 6.3, null], "600 K": [0.065, 0.65, 6.2, null], "900 K": [0.063, 0.63, 6.1, null]}, "conductivity_over_relaxation_time_by_axis_1e18_per_ohm_m_s": {"a": {"300 K": [0.068, 0.68, 6.5, null], "600 K": [0.067, 0.66, 6.4, null], "900 K": [0.065, 0.65, 6.2, null]}, "c": {"300 K": [0.064, 0.64, 6.1, null], "600 K": [0.062, 0.62, 5.9, null], "900 K": [0.061, 0.6, 5.8, null]}}, "fermi_level_above_the_conduction_band_bottom_eV": {"300 K": [-0.05, 0.02, 0.18, null], "600 K": [-0.15, -0.03, 0.17, null], "900 K": [-0.28, -0.09, 0.15, null]}, "conductivity_mass_in_electron_masses": {"300 K": [0.42, 0.42, 0.44, null], "600 K": [0.43, 0.43, 0.45, null], "900 K": [0.44, 0.45, 0.46, null]}, "seebeck_mass_in_electron_masses": {"300 K": [0.41, 0.42, 0.42, null], "600 K": [0.42, 0.42, 0.42, null], "900 K": [0.42, 0.42, 0.43, null]}, "highest_power_factor_over_relaxation_time_1e10_W_per_m_K2_s": {"300 K": 2.7, "600 K": 7.4, "900 K": 13}, "doping_at_that_power_factor_per_cm3": {"300 K": 2e+19, "600 K": 7e+19, "900 K": 1e+20}, "seebeck_coefficient_at_that_power_factor_microvolt_per_K": {"300 K": -132, "600 K": -133, "900 K": -134}, "gap_of_these_bands_eV": 5.5}, "ground_state": {"method": "r²SCAN", "program": "dft", "energy_above_hull_meV_per_atom": 0, "magnetic_order": "none"}, "notes_on_the_results": {"notes": ["The bands are r²SCAN's, corrected by a fit to HSE06's own levels at 35 k-points. Near the edges the fit misses a point that is left out of it by about 3 meV, on average.", "The bands have a gap of 5.50 eV, against a gap of 4.41 eV in r²SCAN with spin–orbit coupling.", "Within 0.3 eV of their bottom, the conduction bands have minima at Γ (one valley).", "The sums count the calculated bands' states within 1.2 eV of the band edges, with BoltzTraP2's limit on the Fermi function's argument (fd._FD_XMAX) set to 60. For the second set, our script finds the mean squared velocity at each energy in bins of 0.005 meV, on up to eight randomly shifted k-meshes.", "BoltzTraP2 interpolated the bands from 229 k-points that symmetry leaves distinct, and misses further points near the edges by about 2 meV. The crystal's lattice planes lie up to 8.4 Å apart, so each k-point near a band edge was put on a line of 20 across the zone, at right angles to those planes. As a check, the sums were repeated with lines of half as many, with other random shifts. That changes the given tables of Seebeck coefficients and conductivities by 2% or less, with a coefficient's size taken as at least 86 μV/K and at most 500.", "A null Seebeck coefficient at one doping is where the Fermi level would lie over 0.5 eV beyond the gap, which wasn't calculated."]}, "run_times": {"this_property": ["r²SCAN+SOC single point with band energies, 5 runs (24 atoms, 24 k-points): from 17 s (bands at 5 k-points) to 65 s (bands at 57 k-points) on 16 vCPUs (AMD EPYC), summing to 2.9 min.", "Gaussian-process model of a hybrid's correction to the bands, 3 runs: 2 s each on 4 vCPUs (AMD EPYC), summing to 6 s.", "HSE06+SOC single point with band energies, 3 runs (24 atoms, 8 k-points, light settings): from 2.1 min (bands at 9 k-points) to 2.5 min (bands at 12 k-points) on 32 vCPUs (AMD EPYC), summing to 6.9 min.", "r²SCAN+SOC single point with band energies, 3 runs (24 atoms, 24 k-points, bands at 63 k-points): 2.0 to 3.0 min each on 16 vCPUs (Intel Xeon), summing to 7.8 min.", "BoltzTraP2, band interpolation and Boltzmann transport, 2 runs (24 atoms, 48 bands): 58 s (229 irreducible k-points) and 60 s (125 irreducible k-points) on 4 vCPUs (Intel Xeon).", "BoltzTraP2, band interpolation and search for valleys (24 atoms, 48 bands, 46 irreducible k-points): 3 s on 4 vCPUs (Intel Xeon).", "Together these used 6.6 vCPU-hours."]}}